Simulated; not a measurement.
{"formula": "V6O5F19", "space_group": "P1", "property": "magnetic ground state among collinear orders", "method": {"name": "r²SCAN+U+rVV10 (U = 1 eV on V)", "program": "dft", "known_error": "On oxides and halides with a U in our tests, it told rightly whether a magnet has a net moment or is an antiferromagnet in 158 of 184, missed measured ordered moments by 0.3 μB on average, and gave an order to 10 of 11 that really have none. Its competing phases and elements may have used any of our builds. Put on one zero, their energies agreed within 0.13 meV per atom in nine of ten, but about one magnetic run in fifty ended in another state."}, "notes": ["The moments are spins alone, and a site's is that within a sphere whose radius is about 0.4 of its atom's shortest bond.", "A label such as V5 counts that element's sites, in the structure's order.", "In our tests on five chlorides and bromides, the gap in r²SCAN with a U was up to 1.5 eV too narrow. We have tested no fluoride, whose gap may be several eV too narrow.", "A U can give moments to a compound with one d electron that really has none, as it does the metal SrVO₃, and VO₂, whose ions really pair."], "caution": "Some of these results are doubtful; see the notes after them.", "values": {"magnetic_order": "antiferromagnetic", "kind_of_order_is_decided_in_this_method": true, "net_moment_μB_per_formula_unit": 0.0, "site_moments_μB": {"V5": [0.74, -0.74], "F6": [0.04, -0.04], "F9": [0.04, -0.04]}, "list_of_orders": [{"order": "the ground state's order (spins opposed in none of the V5–V5 pairs at 5.01 Å, all at 5.42 Å and none at 13.78 Å)", "energy_meV_per_magnetic_atom": -1.1}, {"order": "spins opposed in none of the V5–V5 pairs at 5.01 Å, all at 5.42 Å and all at 13.78 Å", "energy_meV_per_magnetic_atom": -1.1}, {"order": "spins opposed in all of the V5–V5 pairs at 5.01 Å, all at 5.42 Å and all at 13.78 Å", "energy_meV_per_magnetic_atom": -0.9}, {"order": "spins opposed in all of the V5–V5 pairs at 5.01 Å, all at 5.42 Å and none at 13.78 Å", "energy_meV_per_magnetic_atom": -0.9}, {"order": "parallel spins", "energy_meV_per_magnetic_atom": 0}]}, "structure": {"cell": {"a": 5.007, "b": 5.42, "c": 13.782, "alpha": 81.55, "beta": 89.82, "gamma": 88.21}, "sites": [["V", "1a", 0, 0, 0], ["V", "1a", 0.0191, 0.6458, 0.6656], ["V", "1a", 0.4177, 0.7084, 0.3292], ["V", "1a", 0.4635, 0.4941, 0.001], ["V", "1a", 0.5025, 0.1129, 0.6732], ["V", "1a", 0.9305, 0.1926, 0.3438], ["O", "1a", 0.1703, 0.2457, 0.9712], ["O", "1a", 0.1835, 0.8944, 0.6381], ["O", "1a", 0.1774, 0.5584, 0.2975], ["O", "1a", 0.2846, 0.7458, 0.97], ["O", "1a", 0.7756, 0.9461, 0.3757], ["F", "1a", 0.0935, 0.5513, 0.7883], ["F", "1a", 0.0961, 0.239, 0.4503], ["F", "1a", 0.0969, 0.888, 0.1195], ["F", "1a", 0.2556, 0.0399, 0.3024], ["F", "1a", 0.2931, 0.4172, 0.6361], ["F", "1a", 0.3527, 0.0658, 0.7872], ["F", "1a", 0.356, 0.3914, 0.1193], ["F", "1a", 0.3556, 0.7256, 0.4523], ["F", "1a", 0.5857, 0.1072, 0.5517], ["F", "1a", 0.586, 0.4303, 0.889], ["F", "1a", 0.6045, 0.7788, 0.2228], ["F", "1a", 0.6889, 0.1206, 0.0397], ["F", "1a", 0.6999, 0.7953, 0.7069], ["F", "1a", 0.6601, 0.4334, 0.3716], ["F", "1a", 0.765, 0.6124, 0.0382], ["F", "1a", 0.7876, 0.2823, 0.7042], ["F", "1a", 0.8589, 0.6111, 0.5573], ["F", "1a", 0.8651, 0.9407, 0.89], ["F", "1a", 0.8501, 0.2766, 0.2209]], "relaxed_in": "r²SCAN+U+rVV10 (U = 1 eV on V)", "starting_structure": "a calculated one from the Materials Project"}, "ground_state": {"method": "r²SCAN+U+rVV10", "program": "dft", "energy_above_hull_meV_per_atom": 25}, "notes_on_the_results": {"notes": ["By their coarse meshes of k-points, the list's energies can be several meV off.", "The crystal's relaxation moved far from the starting structure.", "Started from a learned potential's guess instead, DFT relaxes the crystal into another form, with space group P1 and 11.94 Å³ per atom, which is 7 meV per atom lower. That form is antiferromagnetic, with moments of up to 0.74 μB within atomic spheres.", "Another structure of this formula, one from the Materials Project in space group P1 too but with its atoms arranged differently, lies 10 meV per atom below the crystal.", "Spins are parallel out to 5.01 Å, and opposed in all of the V5–V5 pairs at 5.42 Å and in all at 7.26 Å. The spins form alternating (010) layers, 5.4 Å apart.", "This is the lowest state found from 13 collinear starts. The list's distances and energies, per magnetic atom, are from rougher runs with fewer k-points, on the structure relaxed from parallel spins. With the full k-points, and relaxed only where that promised a gain, this state lies 1.0 meV per magnetic atom below parallel spins. Relaxing this order promised next to no gain, so its structure is the one to which the parallel start relaxed. The list leaves out further states, from 0.0 up. The atoms that count as magnetic here are 1/6 of the V.", "The electrons with a U may settle in several states, and this is the lowest that a search found in this cell."]}}